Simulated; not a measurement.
{"material": "Mg(0001) on KMgF₃(110) (cubic perovskite structure)", "family": "metal films on oxides and halides", "design": {"metal": "Mg(0001)", "substrate": "KMgF3(110)"}, "interface": "Mg(0001) on KMgF₃(110) (cubic perovskite structure)", "metal_structure": "hcp", "model": "A clean film on a clean face, at 0 K. It is strained to a common cell with at least six of its atoms to a layer, and never to a smaller one or a multiple of that, even where the two lattices match, so it usually meets the face at many different sites. The work of adhesion is the work to part them, or twice the metal's surface energy if that is less. The contact angle follows from it by the Young–Dupré equation.", "method": "r²SCAN+rVV10 with PAW at 450 eV, in the DFT code. The learned potential PET-MAD searched for the face's reconstruction and the film's placing, and DFT relaxed the lowest that it found, with the ceramic's lower half held and the film's outer layers rigid. There is no dipole correction. Each material's crystal and surface energy, and an insulator's band edges, were calculated once beforehand, and aren't among this design's timed runs.", "check_against_measurements": {"summary": "The work of adhesion was compared with published wetting, mostly read at second hand (Harding 1970, Ogino 1973, Li 1992, Gladkikh 2015, and others). Nearly all is of liquid drops, whose works were divided by 0.78, the median ratio of the liquids' measured tensions to the calculated surface energies. On 46 pairs, changes were 0.73 J/m² off, against 0.84 for predicting none, but changes of substrate alone were no better than predicting none, and Fe, Co and Ni on silica came out about 1 J/m² too low. So the least change is supported only for a change of metal. A single contact angle, fitted to all pairs, does better, at 0.60. Pairs that reacted in the laboratory were left out, though some are allowed here, such as Ti on MgO. The angle was not scored, and the height and the barrier are unchecked. Three pairs that were found later, on Y₂O₃ and BaTiO₃, were missed by 0.4 to 0.6 J/m², and leave those figures nearly as they are. Only 16 of the listed crystals were compared, so the rest are unchecked, as are films of Sb, Bi and compounds.", "properties": {"work of adhesion": {"bar": "missed, with an error in a change of 0.73 J/m² where at most 0.45 was allowed, and 73% of signs right where 80% were needed", "least_change_taken_as_resolved": "0.8 J/m²"}}, "failed": {"a work of adhesion's change between two substrates": "an error in a change of 0.68 J/m², against a bar of 0.45 and 0.60 for predicting no change"}}, "warnings": ["This face is polar, so half of its outermost plane was moved to the slab's other side. A real one may be compensated otherwise."], "work_of_adhesion_J_per_m2": 0.61, "work_to_part_J_per_m2": 0.61, "work_to_part_before_sides_relax_J_per_m2": 0.79, "work_to_part_by_PET_MAD_J_per_m2": 0.54, "given_back_as_sides_relax_J_per_m2": {"film": 0.06, "ceramic": 0.13}, "contact_angle_degrees": 95, "metal_surface_energy_J_per_m2": 0.66, "ceramic_surface_energy_mean_of_both_faces_J_per_m2": 0.98, "first_layer_above_highest_ceramic_atom_angstrom": 2.17, "first_layer_to_nearest_ceramic_atom": {"Mg–F": {"least_angstrom": 1.98, "mean_angstrom": 3.08, "film_atoms": 10, "film_atoms_near_the_least": 4, "near_means_within_angstrom": 0.35}, "Mg–K": {"least_angstrom": 3.85, "mean_angstrom": 3.88, "film_atoms": 10, "film_atoms_near_the_least": 10, "near_means_within_angstrom": 0.35}, "Mg–Mg": {"least_angstrom": 3.54, "mean_angstrom": 3.95, "film_atoms": 10, "film_atoms_near_the_least": 4, "near_means_within_angstrom": 0.35}}, "in_the_top_angstrom_of_a_cell_of_the_bare_face": "1 F and 1 K", "area_angstrom2": 88.8, "film_principal_strains": [0.0161, -0.0044], "angle_as_laid_between_film_shortest_in_plane_bond_and_face_shortest_repeat_degrees": 0.0, "k_mesh": [5, 2, 1], "electron_barrier_with_HSE06_edges_eV": 2.38, "ceramic_HSE06_gap_on_its_mesh_eV": 9.72, "barrier_range_over_the_middle_atoms_eV": 0.37, "barrier_definition": "The bulk's HSE06 conduction edge, lined up on the electrostatic potential at the slab's middle atoms, less the slab's r²SCAN+rVV10 Fermi level. The range is the span of those atoms' line-ups. That span is between single sites of a thin, relaxed slab, and isn't the mean's error. In 173 test designs the innermost atoms alone moved the mean by at most about 0.25 eV.", "bulk_HSE06_and_r2SCAN_edges_seconds_on_16_CPUs": 21, "crystals": ["KMgF₃ is indexed in Pm-3m, with a = 3.962 Å, as DFT relaxed it. It started from the Crystallography Open Database's entry 9006966, which PET-MAD relaxed first."], "structure_relaxed_by_PET_MAD": {"cell_angstrom": [[-5.603, 0.0, 0.0], [0.0, -15.849, 0.0], [0.0, 0.0, 29.159]], "elements": ["F", "F", "F", "F", "K", "K", "K", "K", "Mg", "Mg", "Mg", "Mg", "F", "F", "F", "F", "F", "F", "F", "F", "F", "F", "F", "F", "K", "K", "K", "K", "Mg", "Mg", "Mg", "Mg", "F", "F", "F", "F", "F", "F", "F", "F", "F", "F", "F", "F", "K", "K", "K", "K", "Mg", "Mg", "Mg", "Mg", "F", "F", "F", "F", "F", "F", "F", "F", "Mg", "Mg", "Mg", "Mg", "Mg", "Mg", "Mg", "Mg", "Mg", "Mg", "Mg", "Mg", "Mg", "Mg", "Mg", "Mg", "Mg", "Mg", "Mg", "Mg", "Mg", "Mg", "Mg", "Mg", "Mg", "Mg", "Mg", "Mg", "Mg", "Mg", "Mg", "Mg", "Mg", "Mg", "Mg", "Mg", "Mg", "Mg", "Mg", "Mg"], "positions_angstrom": [[-1.379, -9.907, 5.5], [-1.379, -5.945, 5.5], [-1.379, -1.983, 5.5], [-1.379, -13.869, 5.5], [-0.12, -11.889, 6.448], [-0.12, -7.927, 6.448], [-0.12, -3.965, 6.448], [-0.12, -0.002, 6.448], [-2.749, -9.907, 6.76], [-2.749, -5.945, 6.76], [-2.749, -1.982, 6.76], [-2.749, -13.869, 6.76], [-2.992, -11.888, 6.668], [-2.992, -7.926, 6.668], [-2.992, -3.963, 6.668], [-2.992, -0.001, 6.668], [-1.559, -9.906, 8.272], [-1.559, -5.944, 8.272], [-1.559, -1.981, 8.272], [-1.559, -13.868, 8.272], [-4.391, -9.906, 7.838], [-4.391, -5.944, 7.838], [-4.391, -1.982, 7.838], [-4.391, -13.868, 7.838], [-2.802, -11.886, 9.455], [-2.802, -7.924, 9.455], [-2.802, -3.962, 9.455], [-2.802, 0.0, 9.455], [0.0, -9.905, 9.455], [0.0, -5.943, 9.455], [0.0, -1.981, 9.455], [0.0, -13.868, 9.455], [0.0, -11.886, 9.455], [0.0, -7.924, 9.455], [0.0, -3.962, 9.455], [0.0, 0.0, 9.455], [-4.116, -9.896, 10.759], [-4.129, -5.951, 10.771], [-4.196, -2.009, 10.955], [-4.201, -13.838, 10.957], [-1.244, -9.954, 11.113], [-1.254, -5.89, 11.105], [-1.314, -1.969, 10.931], [-1.321, -13.881, 10.927], [-5.579, -11.911, 12.42], [-5.537, -7.921, 12.307], [-5.579, -3.937, 12.417], [-5.624, 0.002, 12.312], [-2.853, -9.9, 12.209], [-2.854, -5.941, 12.21], [-2.698, -1.969, 12.231], [-2.701, -13.872, 12.233], [-2.802, -11.891, 12.328], [-2.664, -7.921, 12.224], [-2.801, -3.95, 12.329], [-2.926, 0.002, 12.266], [-4.189, -9.791, 13.581], [-4.178, -6.048, 13.592], [-1.406, -1.853, 13.651], [-1.402, -13.985, 13.648], [-4.178, -15.837, 15.954], [-6.936, -14.188, 15.595], [-4.146, -18.977, 16.047], [-6.944, -17.488, 15.596], [-4.162, -22.113, 15.55], [-6.94, -20.639, 16.046], [-4.172, -25.415, 15.542], [-7.002, -23.765, 15.943], [-4.136, -28.546, 16.051], [-6.945, -26.887, 16.046], [-5.069, -17.413, 18.528], [-7.838, -15.834, 18.365], [-5.038, -20.614, 18.509], [-7.835, -18.981, 18.497], [-5.047, -23.759, 18.357], [-7.881, -22.182, 18.516], [-5.036, -26.901, 18.505], [-7.879, -25.334, 18.518], [-5.071, -14.256, 18.526], [-7.832, -28.536, 18.502], [-4.085, -15.831, 21.096], [-6.887, -14.246, 21.096], [-4.085, -19.001, 21.096], [-6.887, -17.416, 21.096], [-4.085, -22.17, 21.096], [-6.887, -20.586, 21.096], [-4.085, -25.34, 21.096], [-6.887, -23.755, 21.096], [-4.085, -28.51, 21.096], [-6.887, -26.925, 21.096], [-5.019, -17.416, 23.659], [-7.821, -15.831, 23.659], [-5.019, -20.586, 23.659], [-7.821, -19.001, 23.659], [-5.019, -23.755, 23.659], [-7.821, -22.17, 23.659], [-5.019, -26.925, 23.659], [-7.821, -25.34, 23.659], [-5.019, -14.246, 23.659], [-7.821, -28.51, 23.659]]}, "structure_relaxed_by_DFT": {"cell_angstrom": [[-5.603, 0.0, 0.0], [0.0, -15.849, 0.0], [0.0, 0.0, 29.159]], "elements": ["F", "F", "F", "F", "K", "K", "K", "K", "Mg", "Mg", "Mg", "Mg", "F", "F", "F", "F", "F", "F", "F", "F", "F", "F", "F", "F", "K", "K", "K", "K", "Mg", "Mg", "Mg", "Mg", "F", "F", "F", "F", "F", "F", "F", "F", "F", "F", "F", "F", "K", "K", "K", "K", "Mg", "Mg", "Mg", "Mg", "F", "F", "F", "F", "F", "F", "F", "F", "Mg", "Mg", "Mg", "Mg", "Mg", "Mg", "Mg", "Mg", "Mg", "Mg", "Mg", "Mg", "Mg", "Mg", "Mg", "Mg", "Mg", "Mg", "Mg", "Mg", "Mg", "Mg", "Mg", "Mg", "Mg", "Mg", "Mg", "Mg", "Mg", "Mg", "Mg", "Mg", "Mg", "Mg", "Mg", "Mg", "Mg", "Mg", "Mg", "Mg"], "positions_angstrom": [[-1.379, -9.907, 5.5], [-1.379, -5.945, 5.5], [-1.379, -1.983, 5.5], [-1.379, -13.869, 5.5], [-0.12, -11.889, 6.448], [-0.12, -7.927, 6.448], [-0.12, -3.965, 6.448], [-0.12, -0.002, 6.448], [-2.749, -9.907, 6.76], [-2.749, -5.945, 6.76], [-2.749, -1.982, 6.76], [-2.749, -13.869, 6.76], [-2.992, -11.888, 6.668], [-2.992, -7.926, 6.668], [-2.992, -3.963, 6.668], [-2.992, -0.001, 6.668], [-1.559, -9.906, 8.272], [-1.559, -5.944, 8.272], [-1.559, -1.981, 8.272], [-1.559, -13.868, 8.272], [-4.391, -9.906, 7.838], [-4.391, -5.944, 7.838], [-4.391, -1.982, 7.838], [-4.391, -13.868, 7.838], [-2.802, -11.886, 9.455], [-2.802, -7.924, 9.455], [-2.802, -3.962, 9.455], [-2.802, 0.0, 9.455], [0.0, -9.905, 9.455], [0.0, -5.943, 9.455], [0.0, -1.981, 9.455], [0.0, -13.868, 9.455], [0.0, -11.886, 9.455], [0.0, -7.924, 9.455], [0.0, -3.962, 9.455], [0.0, 0.0, 9.455], [-4.093, -9.897, 10.709], [-4.091, -5.951, 10.707], [-4.186, -2.002, 10.889], [-4.186, -13.845, 10.888], [-1.259, -9.946, 11.05], [-1.258, -5.901, 11.051], [-1.347, -1.966, 10.884], [-1.347, -13.881, 10.884], [-5.586, -11.91, 12.4], [-5.557, -7.923, 12.278], [-5.586, -3.935, 12.4], [-5.617, 0.002, 12.281], [-2.847, -9.902, 12.218], [-2.846, -5.944, 12.217], [-2.709, -1.969, 12.249], [-2.709, -13.877, 12.248], [-2.805, -11.893, 12.224], [-2.69, -7.923, 12.149], [-2.803, -3.953, 12.224], [-2.918, 0.002, 12.188], [-4.262, -9.81, 13.498], [-4.263, -6.032, 13.496], [-1.325, -1.864, 13.572], [-1.324, -13.977, 13.57], [-4.128, -15.838, 15.851], [-6.918, -14.19, 15.537], [-4.116, -18.965, 15.926], [-6.918, -17.488, 15.537], [-4.187, -22.111, 15.474], [-6.968, -20.644, 15.931], [-4.185, -25.415, 15.475], [-7.029, -23.762, 15.835], [-4.116, -28.56, 15.927], [-6.967, -26.881, 15.93], [-5.09, -17.415, 18.41], [-7.85, -15.836, 18.3], [-5.054, -20.62, 18.384], [-7.85, -18.978, 18.396], [-5.068, -23.761, 18.263], [-7.908, -22.183, 18.414], [-5.054, -26.902, 18.384], [-7.908, -25.339, 18.414], [-5.09, -14.258, 18.411], [-7.85, -28.544, 18.397], [-4.107, -15.836, 20.968], [-6.909, -14.251, 20.968], [-4.107, -19.005, 20.968], [-6.909, -17.42, 20.968], [-4.107, -22.175, 20.968], [-6.909, -20.59, 20.968], [-4.107, -25.345, 20.968], [-6.909, -23.76, 20.968], [-4.107, -28.514, 20.968], [-6.909, -26.93, 20.968], [-5.041, -17.42, 23.531], [-7.843, -15.836, 23.531], [-5.041, -20.59, 23.531], [-7.843, -19.005, 23.531], [-5.041, -23.76, 23.531], [-7.843, -22.175, 23.531], [-5.041, -26.93, 23.531], [-7.843, -25.345, 23.531], [-5.041, -14.251, 23.531], [-7.843, -28.514, 23.531]]}, "notes_on_the_results": {"warnings": ["Relaxed from where they part, the two sides would give 0.66 J/m². The work to part is less, since a side lies lower when it's relaxed as it was first made."]}, "run_times": ["search of a film's placings with PET-MAD (100 atoms): 84 s on 16 vCPUs (AMD EPYC).", "r²SCAN+rVV10 relaxation of a slab, 5 runs (40 to 100 atoms): 45 to 182 s each on 16 vCPUs (AMD EPYC, Intel Xeon).", "r²SCAN+rVV10 levels of a slab (100 atoms): 100 s on 16 vCPUs (Intel Xeon)."]}